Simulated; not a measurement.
{"formula": "Zn2ScO2(PO4)", "space_group": "C2/c", "property": "electric field gradients and quadrupole couplings", "method": {"name": "r²SCAN", "program": "dft", "known_error": "In our tests on 74 crystals, 83 quadrupole couplings of various elements lay typically 10% from the measured ones, and within 25% four times in five, though small ones can be far off."}, "notes": ["The gradients are for atoms at rest. Vzz is the tensor's principal value of largest size. A coupling is the size of eQVzz/h, for the isotope's tabulated quadrupole moment Q (Stone, IAEA, INDC(NDS)-0833, 2021). A site's number counts its element's sites in the structure's order.", "The remaining notes are on the crystal's structure and ground state.", "The gap in r²SCAN is typically 20 to 30% too narrow, by our tests."], "caution": "Some of these results are doubtful; see the notes after them.", "values": {"sites": {"Zn": {"Vzz_1e21_V_per_m2": -7.67, "asymmetry": 0.7, "isotope": "67Zn", "quadrupole_coupling_size_MHz": 22.6, "highest_NQR_line_MHz": 6.29}, "Sc": {"Vzz_1e21_V_per_m2": 5.47, "asymmetry": 0.31, "Vzz_axis": "along b", "isotope": "45Sc", "quadrupole_coupling_size_MHz": 29.1, "highest_NQR_line_MHz": 6.17}, "P": {"Vzz_1e21_V_per_m2": 0.95, "asymmetry": 0.51}, "O1": {"Vzz_1e21_V_per_m2": 7.63, "asymmetry": 0.15, "isotope": "17O", "quadrupole_coupling_size_MHz": 4.72, "highest_NQR_line_MHz": 1.41}, "O2": {"Vzz_1e21_V_per_m2": 8.15, "asymmetry": 0.38, "isotope": "17O", "quadrupole_coupling_size_MHz": 5.05, "highest_NQR_line_MHz": 1.47}, "O3": {"Vzz_1e21_V_per_m2": 3.59, "asymmetry": 0.83, "isotope": "17O", "quadrupole_coupling_size_MHz": 2.22, "highest_NQR_line_MHz": 0.604}}}, "structure": {"cell": {"a": 12.086, "b": 6.051, "c": 6.545, "beta": 105.5}, "sites": [["Zn", "8f", 0.2383, 0.0975, 0.1521], ["Sc", "4e", 0, 0.8465, 0.25], ["P", "4e", 0, 0.3499, 0.25], ["O", "8f", 0.0123, 0.1895, 0.0756], ["O", "8f", 0.1008, 0.507, 0.323], ["O", "8f", 0.183, 0.0966, 0.8336]], "relaxed_in": "r²SCAN", "starting_structure": "a calculated one from the Alexandria database"}, "ground_state": {"method": "r²SCAN", "program": "dft", "energy_above_hull_meV_per_atom": 71, "magnetic_order": "none"}, "notes_on_the_results": {"notes": ["Where the asymmetry is near 1, Vzz's sign and axis say little.", "The remaining notes are on the crystal's structure and ground state.", "The crystal's relaxation moved far from the starting structure."]}, "run_times": {"this_property": ["r²SCAN single point with electric field gradients (20 atoms, 180 k-points): 10 s on 16 vCPUs (AMD EPYC)."]}}